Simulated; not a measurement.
{"formula": "GaC5NH5I3", "space_group": "P-1", "property": "relaxed structure and formation energy", "method": {"name": "r²SCAN+rVV10", "program": "dft", "known_error": "On molecular and organic crystals with hydrogen in our tests, none with a Hubbard U, it put 14 formation energies 0.1 eV per atom below their measured enthalpies, and made volumes 5% too small, on average. Its competing phases and elements may have used any of our builds. Put on one zero, their energies agreed within 0.13 meV per atom in nine of ten, but about one magnetic run in fifty ended in another state."}, "notes": ["The values with spin–orbit coupling rest on a further run, with no atom moved. All the others leave it out.", "The hull is built from a list of measured and predicted phases of these elements, in the same method. Most of those were relaxed by a learned potential and then loosely by DFT, which in a few left the potential's cell as it was.", "The formation energy leaves out zero-point energy, which matters with so much hydrogen.", "The cohesive energy is relative to free atoms, and not to free molecules.", "An organic compound can lie far above the hull and still keep, since its bonds change only over high barriers.", "A label such as H1 counts that element's sites, in the structure's order.", "Our list of phases has no other structure of this formula, so none was compared.", "In a crystal of molecules, the gap in r²SCAN+rVV10 was typically 35 to 45% narrower than by G₀W₀ in our tests.", "With spin–orbit coupling a gap in r²SCAN+rVV10 is usually too narrow, so it needn't be nearer the real one than the gap without."], "structure": {"cell": {"a": 7.166, "b": 8.897, "c": 9.736, "alpha": 74.27, "beta": 79.43, "gamma": 67.91}, "sites": [["N", "2i", 0.2118, 0.4282, 0.2705], ["H", "2i", 0.0646, 0.3689, 0.1395], ["H", "2i", 0.2902, 0.0733, 0.1748], ["H", "2i", 0.3708, 0.4685, 0.4058], ["H", "2i", 0.3893, 0.8232, 0.5487], ["H", "2i", 0.4286, 0.0255, 0.6671], ["Ga", "2i", 0.0389, 0.6685, 0.2164], ["C", "2i", 0.1879, 0.3205, 0.2073], ["C", "2i", 0.3134, 0.1561, 0.2283], ["C", "2i", 0.36, 0.3764, 0.3571], ["C", "2i", 0.4683, 0.1021, 0.3166], ["C", "2i", 0.4914, 0.2138, 0.3821], ["I", "2i", 0.0503, 0.8071, 0.4092], ["I", "2i", 0.2066, 0.765, 0.9745], ["I", "2i", 0.3128, 0.3293, 0.7944]], "relaxed_in": "r²SCAN+rVV10", "before_relaxation": {"source": "a measured one from the Crystallography Open Database", "space_group": "P-1", "cell": {"a": 7.184, "b": 8.897, "c": 9.848, "alpha": 75.39, "beta": 79.45, "gamma": 68.4}, "sites": [["N", "2i", 0.2146, 0.4271, 0.27], ["H", "2i", 0.0848, 0.3521, 0.1502], ["H", "2i", 0.296, 0.077, 0.185], ["H", "2i", 0.3771, 0.4533, 0.3989], ["H", "2i", 0.403, 0.8184, 0.5639], ["H", "2i", 0.4456, 0.0071, 0.6699], ["Ga", "2i", 0.0433, 0.6642, 0.2186], ["C", "2i", 0.1905, 0.3166, 0.2089], ["C", "2i", 0.3149, 0.1532, 0.229], ["C", "2i", 0.3615, 0.3765, 0.354], ["C", "2i", 0.4666, 0.1044, 0.3145], ["C", "2i", 0.4918, 0.2149, 0.3773], ["I", "2i", 0.052, 0.8031, 0.4103], ["I", "2i", 0.2099, 0.7621, 0.9831], ["I", "2i", 0.3043, 0.3352, 0.7931]]}}, "values": {"formation_energy_eV_per_atom": -0.199, "energy_above_hull_meV_per_atom": 135, "cohesive_energy_eV_per_atom": 4.36, "band_gap_eV": 3.1, "gap_is_direct": true, "least_direct_gap_eV": 3.1, "density_g_per_cm3": 3.19, "volume_Å3_per_atom": 18.38, "magnetic_order": "none", "formation_energy_with_spin_orbit_eV_per_atom": -0.195, "band_gap_with_spin_orbit_eV": 2.92, "least_direct_gap_with_spin_orbit_eV": 2.93, "dimensions_of_bonding": 0, "is_polar": false, "nearest_neighbours_Å": {"H–C": 1.08, "N–C": 1.34, "N–Ga": 2.0, "Ga–I": 2.52}, "neighbours": {"N": "2 C at 1.34 Å (120° apart) and 1 Ga at 2.00 Å", "H1, H2, H3, H4 and H5": "1 C at 1.08 Å", "Ga": "1 N at 2.00 Å and 3 I (1 at 2.52, 1 at 2.53 and 1 at 2.54 Å) [GaNI₃ tetrahedron, angles 102 to 114°]", "C1 and C3": "1 H at 1.08 Å, 1 N at 1.34 Å and 1 C at 1.38 Å (N–C–C 121 to 122°)", "C2, C4 and C5": "1 H at 1.08 Å and 2 C at 1.38 to 1.39 Å (C–C–C 119°)", "I1, I2 and I3": "1 Ga at 2.52 to 2.54 Å"}, "lowest_mixture_of_other_formulas": [{"formula": "Ga(NH3)I3", "space_group": "R3", "share_of_atoms": 0.533, "formation_energy_eV_per_atom": -0.546, "structure_is_from": "our own calculations"}, {"formula": "C", "share_of_atoms": 0.3}, {"formula": "CH4", "space_group": "I-43m", "share_of_atoms": 0.167, "formation_energy_eV_per_atom": -0.258, "structure_is_from": "the Materials Project"}], "energy_above_that_mixture_meV_per_atom": 135}, "measured": ["Measured at 123 K: a = 7.184 Å, b = 8.897 Å, c = 9.848 Å, α = 75.39°, β = 79.45° and γ = 68.40° (Timoshkin et al., Inorganic Chemistry, 2012; COD 4330863). The relaxed volume is 2.2% smaller. In the measured cell, the relaxed fractional coordinates put every atom but H within 0.09 Å of its measured place, and every H within 0.19 Å. A measured place of H is often rough, above all where it was found with X-rays, which hardly see H and put it too near the atom that it is bonded to.", "Measured: volume 18.78 Å³/atom (123 K, diffraction)."], "notes_on_the_results": {"notes": ["DFT reaches this structure both by itself and after a learned potential has taken the relaxation's first steps. No distortion of lower symmetry was looked for, except any that an order of spins or orbitals brings, so the crystal may be unstable against one.", "The strongest bonds, judged by their lengths, form separate GaC₅NH₅I₃ groups, and the shortest contact between those is H–H at 2.59 Å. Between atoms other than H it is C–C at 3.44 Å.", "The formation energy is relative to N₂ molecules, H₂ molecules, α-Ga, graphite and solid I₂.", "The relaxed crystal is itself among the listed phases, and the Materials Project or the COD lists a sample in its space group.", "No moments survive from a start with parallel spins.", "The band gap is direct, at a point near k = (0.26, 0.28, 0.5). The valence bands are as high at a point near k = (0.16, 0.21, 0.12), to within 0.01 eV. Here k is in the reciprocal axes of the conventional cell."]}, "run_times": {"relaxation_and_ground_state": ["The learned potential PET-MAD, first guess at the structure, which DFT may not use (30 atoms): 22 s on 4 vCPUs (AMD EPYC).", "r²SCAN+rVV10 single point, 3 runs (30 atoms): from 7 s (12 k-points) to 11 s (18 k-points, spin-polarised) on 16 vCPUs (AMD EPYC), summing to 28 s.", "r²SCAN+rVV10 relaxation, 3 runs (30 atoms): from 14 s (80 k-points, 2 steps) to 18 s (12 k-points, 9 steps) on 16 vCPUs (AMD EPYC), summing to 48 s.", "r²SCAN+rVV10 single point with band energies, 3 runs (30 atoms, 18 k-points): from 7 s (bands at 15 k-points) to 12 s (bands at 86 k-points) on 16 vCPUs (AMD EPYC), summing to 28 s.", "r²SCAN+rVV10+SOC single point with band energies, 2 runs (30 atoms, 12 k-points): 17 s (with a search for the band edges over many further k-points) and 19 s (bands at 14 k-points) on 16 vCPUs (AMD EPYC).", "Together these used 39 vCPU-minutes."]}}